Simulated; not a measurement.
{"property": "core-level binding energies and their shifts (XPS)", "surface": "bare W(110)", "species": "SOCl2 (thionyl chloride), after a reaction on the surface. It is split into S (bonded to the surface's W), O (bonded to the surface's W) and 2 × Cl (bonded to the surface's W). Within the adsorbate 1 S–O and 2 S–Cl bonds opened.", "structure_from": "r²SCAN+rVV10 in our DFT code relaxed it, after a search with a learned potential. That search was for the whole adsorbate and met this product on the way, so other products may lie lower, and the barrier to it wasn't calculated. In that functional it lies at -12.04 eV from the clean slab and the free adsorbate.", "series": ["Core levels of the products of the adsorption of chlorinating gases on bare W(110), changing the gas", "Core levels of the products of the adsorption of compounds of S on bare W(110), changing the ligands", "Core levels of the products of the adsorption of SOCl2 on the close-packed faces of bare metals, changing the metal", "Core levels of the products of the adsorption of SOCl2 on the metals, nitrides and oxides that meet in selective deposition, changing the surface"], "slab": "The slab was cut from the bulk crystal, with 4 atomic layers. The lowest 2 are held at the bulk's places. Here its cell has 64 W, S, O and 2 Cl in all, on 1.13 nm², which makes 0.88 of the added species per nm².", "definition": "A binding energy is the energy that takes one electron out of that atom's core shell, with the other electrons relaxed and the nuclei held, as in the main line of an X-ray photoelectron spectrum (XPS). It counts from the Fermi level. For a shift from a gas, the clean face's work function is added. A shift is this line less the other, so that a positive one is a higher binding energy. Its initial-state part is the change in the depth of the shell's Kohn–Sham level without a hole, and its final-state part is the rest, which is negative where the hole is better screened. Satellites, multiplets and vibrations are left out.", "method": "Plane-wave PAW DFT in VASP 6.6.1, in r²SCAN, RPBE and PBEsol, all on that one structure, with a cutoff of 450 eV, real-space projectors, Gaussian smearing of 0.15 eV, a Γ-centred 3×3 mesh, and the Coulomb kernel cut off across the vacuum. The PAW files are W_sv_GW, S_GW, O and Cl_GW. Each energy is the difference of two self-consistent total energies, with and without the hole (ΔSCF). The hole is spherical and has no spin, and the rest of the core is frozen. The runs have no spin. The electron goes to the Fermi level. Our own classical correction, for a charge and its mirror image with the calculated dipole, takes out the repulsion of the hole's periodic images. Charges are Bader's, from critic2, and count the hole's own. They're only a rough guide to a shift, since a hole makes its atom's basin swell, and the border between two atoms of one element moves easily. So a species' gain of Bader electrons overstates what the hole draws from the slab, most of all where its atom is bonded to the surface. A bond here is a distance within about 0.4 Å of the sum of two covalent radii.", "scale": "The calculation gives only differences, so each functional is made to match one measured line of each element, which no shift depends on: Cl 2p3/2 at 207.39 eV in HCl gas (as given by Beach, 1985); S 2p3/2 at 170.2 eV in H2S gas (as given by Jolly, 1980); O 1s at 539.9 eV in H2O gas (as given by Ozaki et al., 2016); W 4f7/2 at 31.4 eV from the Fermi level in tungsten (as given by the X-Ray Data Booklet).", "known_errors": "Our lab check was on faces of metals, clean and with atoms or small molecules. r²SCAN missed 19 measured shifts of the substrate's own top atoms by 0.07 eV on average, or 20% of their mean size (RPBE by 0.06 eV and PBEsol by 0.06 eV), and by 0.1 at most, and had the right sign in 15 of the 15 of 0.2 eV or more. It missed 34 binding energies by 0.20 eV on average, or 0.05% (RPBE by 0.26 eV and PBEsol by 0.27 eV), and by 0.7 at most. In a change of those from one species or surface to another it missed by 0.29 eV, or 23% of the changes' mean size. That met our own marks. It had no case like this one, with such a species on this sort of substrate, so these values' errors may be larger. On the molecules by which we chose the PAW files, r²SCAN's shifts differed on average from those of all-electron PySCF, whose whole core relaxes, by 0.09 eV for Cl (3%; 7 molecules; 0.03 eV in the final-state part alone), 0.29 eV for S (6%; 6 molecules; 0.05 eV in the final-state part alone), 0.03 eV for O (2%; 8 molecules; 0.05 eV in the final-state part alone) and 0.07 eV for W (1%; 4 molecules; 0.03 eV in the final-state part alone). In tests on Al, Cu or Ru, a line moved by 0.02 eV on average and 0.07 at most with the holes twice as far apart, at the same coverage (6 holes, in PBEsol); by 0.01 eV on average and 0.02 at most with a finer k-mesh (6 holes, in PBEsol); by 0.04 eV on average and 0.14 at most with a cutoff of 600 eV and exact projectors (6 holes, in r²SCAN). At the top of a tall species the holes' distance moved one by 0.11 eV. No thicker slab of a metal was tested. No shift of a surface species from a free molecule was checked against measurements, and such a one also has the error of the face's vacuum level. The lines are for this coverage, and include the field of the species in the other cells. In three PBEsol tests outside metals, a quarter of the coverage moved a line by 0.14 to 0.37 eV, or 14 to 27% of the species' change to the vacuum level. A line also depends on its structure: bonds 0.02 Å shorter moved one molecule's Hf 4f by 0.22 eV.", "substrate": {"about": "Its own lines are of a hole in a supercell of 64 atoms of the bulk crystal, at the slab's calculated lattice. The scales' crystals have lattices of their own, so even a pure metal's line can differ a little from the one that sets its scale.", "binding_energy_eV": {"W 4f7/2": {"r²SCAN": 31.39, "RPBE": 31.39, "PBEsol": 31.39}}, "clean_face's_work_function_eV": {"r²SCAN": 4.92, "RPBE": 4.68, "PBEsol": 4.92}, "work_function_with_the_species_in_r²SCAN_eV": 4.67}, "lines": [{"line": "Cl 2p3/2", "atom": "Cl1", "which_is": "Cl, bonded to 3 W of the surface", "atoms_like_it_with_itself": 2, "bond_lengths_ang": {"surface W": [2.49, 2.57, 2.57]}, "height_over_the_clean_face's_outermost_heavy_atom_ang": 1.9, "binding_energy_eV": {"r²SCAN": 199.59, "RPBE": 199.65, "PBEsol": 199.67}, "shifts": [{"from": "free SOCl2's Cl bonded to S", "eV": {"r²SCAN": -1.92, "RPBE": -1.99, "PBEsol": -1.83}, "initial-state_part_in_r²SCAN_eV": 0.88, "final-state_part_in_r²SCAN_eV": -2.8}], "in_r²SCAN": {"bader_charge_without_and_with_the_hole_e": [-0.64, -0.13], "species'_gain_of_bader_electrons_with_the_hole": 0.51, "correction_for_the_hole's_images_already_included_eV": -0.01}}, {"line": "S 2p3/2", "atom": "S2", "which_is": "S, bonded to 4 W of the surface", "atoms_like_it_with_itself": 1, "bond_lengths_ang": {"surface W": [2.39, 2.41, 2.69, 2.78]}, "height_over_the_clean_face's_outermost_heavy_atom_ang": 1.7, "binding_energy_eV": {"r²SCAN": 161.92, "RPBE": 162.01, "PBEsol": 162.09}, "shifts": [{"from": "free SOCl2's S bonded to O and 2 Cl", "eV": {"r²SCAN": -7.55, "RPBE": -7.39, "PBEsol": -7.15}, "initial-state_part_in_r²SCAN_eV": -3.86, "final-state_part_in_r²SCAN_eV": -3.69}], "in_r²SCAN": {"bader_charge_without_and_with_the_hole_e": [-0.88, -0.67], "species'_gain_of_bader_electrons_with_the_hole": 0.8, "correction_for_the_hole's_images_already_included_eV": 0.0}}, {"line": "O 1s", "atom": "O3", "which_is": "O, bonded to 3 W of the surface", "atoms_like_it_with_itself": 1, "bond_lengths_ang": {"surface W": [2.02, 2.06, 2.07]}, "height_over_the_clean_face's_outermost_heavy_atom_ang": 1.2, "binding_energy_eV": {"r²SCAN": 530.51, "RPBE": 530.59, "PBEsol": 530.78}, "shifts": [{"from": "free SOCl2's O bonded to S", "eV": {"r²SCAN": -3.71, "RPBE": -3.74, "PBEsol": -3.5}, "initial-state_part_in_r²SCAN_eV": -0.14, "final-state_part_in_r²SCAN_eV": -3.57}], "in_r²SCAN": {"bader_charge_without_and_with_the_hole_e": [-1.15, -0.78], "species'_gain_of_bader_electrons_with_the_hole": 0.65, "correction_for_the_hole's_images_already_included_eV": 0.0}}, {"line": "W 4f7/2", "atom": "W4", "which_is": "surface W bonded to 10 W, and to O and S of the species", "atoms_like_it_with_itself": 1, "bond_lengths_ang": {"W": "2.70 to 3.19", "species O": [2.07], "species S": [2.78]}, "height_over_the_clean_face's_outermost_heavy_atom_ang": 0.1, "binding_energy_eV": {"r²SCAN": 31.68, "RPBE": 31.65, "PBEsol": 31.65}, "shifts": [{"from": "the substrate's own line", "eV": {"r²SCAN": 0.29, "RPBE": 0.26, "PBEsol": 0.26}, "initial-state_part_in_r²SCAN_eV": 0.47, "final-state_part_in_r²SCAN_eV": -0.18}], "in_r²SCAN": {"bader_charge_without_and_with_the_hole_e": [0.47, -0.07], "correction_for_the_hole's_images_already_included_eV": 0.0}}, {"line": "W 4f7/2", "atom": "W5", "which_is": "surface W bonded to 10 W, and to Cl of the species", "atoms_like_it_with_itself": 6, "bond_lengths_ang": {"W": "2.66 to 3.19", "species Cl": [2.58]}, "height_over_the_clean_face's_outermost_heavy_atom_ang": 0.0, "binding_energy_eV": {"r²SCAN": 31.21, "RPBE": 31.22, "PBEsol": 31.24}, "shifts": [{"from": "the substrate's own line", "eV": {"r²SCAN": -0.18, "RPBE": -0.17, "PBEsol": -0.16}, "initial-state_part_in_r²SCAN_eV": 0.01, "final-state_part_in_r²SCAN_eV": -0.19}], "in_r²SCAN": {"bader_charge_without_and_with_the_hole_e": [0.1, -0.46], "range_of_the_like_atoms'_initial-state_shifts_from_this_one_eV": [-0.04, 0.02], "correction_for_the_hole's_images_already_included_eV": 0.0}}, {"line": "W 4f7/2", "atom": "W6", "which_is": "surface W bonded to 10 W, and to S of the species", "atoms_like_it_with_itself": 3, "bond_lengths_ang": {"W": "2.68 to 3.32", "species S": [2.41]}, "height_over_the_clean_face's_outermost_heavy_atom_ang": 0.0, "binding_energy_eV": {"r²SCAN": 31.27, "RPBE": 31.26, "PBEsol": 31.26}, "shifts": [{"from": "the substrate's own line", "eV": {"r²SCAN": -0.12, "RPBE": -0.13, "PBEsol": -0.13}, "initial-state_part_in_r²SCAN_eV": 0.0, "final-state_part_in_r²SCAN_eV": -0.12}], "in_r²SCAN": {"bader_charge_without_and_with_the_hole_e": [0.14, -0.44], "range_of_the_like_atoms'_initial-state_shifts_from_this_one_eV": [-0.03, 0.13], "correction_for_the_hole's_images_already_included_eV": 0.0}}, {"line": "W 4f7/2", "atom": "W7", "which_is": "surface W bonded to 10 W, and to O of the species", "atoms_like_it_with_itself": 2, "bond_lengths_ang": {"W": "2.66 to 3.17", "species O": [2.02]}, "height_over_the_clean_face's_outermost_heavy_atom_ang": 0.0, "binding_energy_eV": {"r²SCAN": 31.33, "RPBE": 31.33, "PBEsol": 31.33}, "shifts": [{"from": "the substrate's own line", "eV": {"r²SCAN": -0.06, "RPBE": -0.06, "PBEsol": -0.06}, "initial-state_part_in_r²SCAN_eV": 0.07, "final-state_part_in_r²SCAN_eV": -0.13}], "in_r²SCAN": {"bader_charge_without_and_with_the_hole_e": [0.35, -0.21], "range_of_the_like_atoms'_initial-state_shifts_from_this_one_eV": [0.0, 0.19], "correction_for_the_hole's_images_already_included_eV": 0.0}}], "agreement_of_the_functionals": {"shifts_whose_sign_they_agree_on": 6, "shifts_whose_sign_they_disagree_on": 0, "other_shifts_within_0.1_eV_of_zero_in_one_or_more": 1, "their_mean_span": "0.13 eV, or 6% of the shifts' mean size"}, "clean_face's_top_atoms'_binding_energies_in_r²SCAN_eV": ["W bonded to 10 W, 0.0 Å deep: 31.16", "W bonded to 14 W, 2.2 Å deep: 31.40"], "structure": {"about": "In Å, with z along the outward normal. The atoms with lines are numbered, and the rest of the species and the slab's nearest atoms follow.", "cell_ang": [[10.951, 0.0, 0.0], [-3.65, 10.325, 0.0], [0.0, 0.0, 19.0]], "atoms": ["Cl1 0.00 0.00 0.00", "S2 -1.51 -4.69 -0.19", "O3 1.83 -5.14 -0.68", "W4 0.32 -6.03 -1.79", "W5 -6.00 -3.50 -1.91", "W6 -2.44 -6.11 -1.89", "W7 3.12 -6.08 -1.90", "Cl -5.69 -1.78 0.00", "W 2.13 -3.47 -1.86", "W -0.59 -3.36 -1.94", "W -7.02 -0.85 -1.88", "W 1.31 -0.94 -1.89", "W -1.52 -0.85 -1.89", "W 0.32 1.73 -1.88", "W -4.16 -0.89 -1.88", "W -5.12 -2.18 -4.05", "W 2.16 -7.32 -4.06", "W 5.80 -6.05 -1.92", "W -1.50 -8.62 -1.93", "W -6.96 -4.76 -4.07", "W -3.32 -7.36 -4.10", "W -3.26 -3.51 -1.84", "W 1.18 -8.59 -1.94", "W -1.48 -4.76 -4.07", "W 1.25 -4.75 -4.05", "W -0.58 -7.33 -4.07", "W -4.22 -4.76 -4.06", "W -4.20 -8.63 -1.93", "W 4.90 -7.33 -4.09", "W -7.86 -2.17 -4.07"]}, "run_times": ["the ground state of a slab in VASP, in PBEsol and then RPBE and then r²SCAN (68 atoms): 3,584 s on 16 vCPUs (Intel Xeon).", "a core hole of a slab in VASP, in PBEsol and then RPBE and then r²SCAN, 7 runs (68 atoms): 2,830 to 8,498 s each on 16 vCPUs (AMD EPYC, Intel Xeon)."]}